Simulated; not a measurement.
{"formula": "Mg2HfZn6", "space_group": "Immm", "property": "optical response and colour of a metal", "method": {"name": "r²SCAN", "program": "dft", "known_error": "In our tests on 21 metals, its reflectance near 633 nm missed the measured one by 4 percentage points in the median, but by 19 to 28 in copper, TiN and AuAl₂, and in an earlier test by 38 in VN."}, "notes": ["The spectrum is that of independent particles, without local fields or spin–orbit coupling. The free electrons' damping isn't calculated, but taken as 0.1 eV. The transitions between bands are smeared by 0.1 eV, and their lifetimes, which would smooth peaks and dips, are left out.", "A reflectance is a flat surface's at normal incidence, and the colour is that of its mirror reflection in daylight. They and ε are means over polarisations. The film is free-standing and has that mean ε, and the sunlight is AM1.5G. The sphere is far smaller than the wavelength, and a value for a range is a mean over photon energy.", "The lowest plasmon is taken as the first energy at which ε₁ rises through zero with an ε₂ under 2, or under 5 if that zero is sharp. The strongest peak of energy loss can lie far higher. Over 8 eV ε₁ often grazes zero, so the plasmon can be many eV wide, and another zero could have counted. Its energy hasn't been tested against measurement."], "values": {"unscreened_plasma_energy_of_free_electrons_eV": 5.7, "least_unscreened_plasma_energy_over_polarisations_eV": 4.92, "polarisation_of_plasmon_and_onset": "along a", "lowest_plasmon_eV": 13.55, "interband_onset_eV": null, "reflectance_percent": {"450 nm": 65, "550 nm": 67, "633 nm": 69, "650 nm": 69}, "permittivity_at_633_nm": {"ε1": -14, "ε2": 23}, "interband_ε2": {"0.5 eV": 77, "0.75 eV": 68, "1 eV": 59, "1.25 eV": 45, "1.5 eV": 32, "2 eV": 22, "3 eV": 15, "5 eV": 4.8}, "plasmonic_quality_−ε1/ε2_at_633_nm": 0.59, "colour_CIELAB": {"L*": 85, "a*": 1, "b*": 2, "C*": 2}, "sunlight_absorbed_by_an_opaque_piece_percent": 29, "daylight_through_a_10_nm_film_percent": 19, "width_of_hyperbolic_range_eV": 0.0, "absorption_of_a_small_sphere_in_water_um2_per_um3": {"400 to 700 nm": 12, "700 to 1350 nm": 3.1}, "mean_interband_ε2_from_800_to_2500_nm": 55}, "structure": {"cell": {"a": 2.949, "b": 7.517, "c": 13.326}, "sites": [["Mg", "4i", 0, 0, 0.3542], ["Hf", "2b", 0, 0.5, 0.5], ["Zn", "4g", 0, 0.3269, 0], ["Zn", "8l", 0, 0.1732, 0.1721]], "relaxed_in": "r²SCAN", "starting_structure": "a calculated one from the Alexandria database"}, "ground_state": {"method": "r²SCAN", "program": "dft", "energy_above_hull_meV_per_atom": 113, "magnetic_order": "none"}, "notes_on_the_results": {"notes": ["The free electrons' plasma energy is 5.70 eV (6.9 along a, 4.9 along b and 5.1 along c). The plasmon is given for light polarised along a, where the crystal conducts best. With the transitions between bands, the lowest plasmon lies at 13.55 eV, where that polarisation's ε₁ rises through zero and ε₂, with the free electrons' part, is 0.53.", "For light polarised along a, the ε₂ of the transitions between bands is already over 1 at 0.3 eV, the lowest energy that is looked at, so no onset is given. A clear window, in which it stays under 1 just above the plasmon, is looked for only where the plasmon lies under 5 eV.", "At 633 nm, by axis, ε is −21 + 22i along a, −12 + 25i along b and −7.8 + 23i along c. Depending on the polarisation, it reflects 76% along a, 67% along b and 63% along c, a contrast of 13 points.", "The absorption of a small sphere of it in water has no strong, clear peak between 0.5 and 5 eV, but rises to 79 μm² per μm³ by 5 eV. The sphere's plasmon needs ε₁ near −3.5 and a small ε₂."]}, "run_times": {"this_property": ["r²SCAN single point with independent-particle optics (9 atoms, 480 k-points, 240-point k-mesh for the optics, 111 bands, k·p interpolation between the k-points): 1.8 min on 4 vCPUs (Intel Xeon)."]}}